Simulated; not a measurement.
{"formula": "CsTl2Bi", "space_group": "Pmmn", "property": "plasma frequency and Fermi velocity", "method": {"name": "r²SCAN+rVV10", "program": "The DFT code and BoltzTraP2 26.3.1", "known_error": "In our tests on 28 metals, its plasma frequencies missed the measured ones by 13% in the median and were mostly too high, most of all in the magnets Fe and FeSn, at 1.7 and 2.6 times the measured."}, "notes": ["BoltzTraP2 interpolated the bands from 5460 irreducible k-points. The sums over the Fermi surface are at 300 K, without spin–orbit coupling. The plasma frequency is Drude's, unscreened. All electrons are taken to have one mean free path λ, which isn't calculated. Correlations that make electrons heavier are left out."], "caution": "Some of these results are doubtful; see the notes after them.", "structure": {"origin_choice": 2, "cell": {"a": 5.384, "b": 7.247, "c": 8.015}, "sites": [["Cs", "2a", 0.25, 0.25, 0.0743], ["Tl", "4e", 0.25, 0.5163, 0.6564], ["Bi", "2b", 0.25, 0.75, 0.3173]], "relaxed_in": "r²SCAN+rVV10", "starting_structure": "a calculated one from the Alexandria database"}, "values": {"plasma_frequency_eV": 1.0, "rms_fermi_velocity_1e5_m_per_s": 4.77, "resistivity_times_mean_free_path_1e-16_ohm_m2": 247, "lowest_plasma_frequency_eV": 0.59, "highest_plasma_frequency_eV": 1.22, "resistivity_times_mean_free_path_along_best_axis_1e-16_ohm_m2": 190, "resistivity_times_mean_free_path_along_worst_axis_1e-16_ohm_m2": 526}, "ground_state": {"method": "r²SCAN+rVV10", "program": "dft", "energy_above_hull_meV_per_atom": 34, "magnetic_order": "none"}, "notes_on_the_results": {"notes": ["The plasma frequency is 1.22 eV along a, 1.09 along b and 0.59 along c, with a root mean square of 1.00. On their own k-mesh, these sums have 0.066 states per eV and atom at the Fermi level.", "The resistivity times λ is 190 × 10⁻¹⁶ Ω m² along a, 201 along b and 526 along c, with a harmonic mean of 247.", "In this method it has few carriers, whose number rests on a slight overlap of the bands, so these figures are only rough.", "The remaining notes are on the crystal's structure and ground state.", "The crystal lies 34 meV per atom above another structure of this formula, one built by analogy with a form of CsTl₂In, in space group P2_1/m."]}, "run_times": {"this_property": ["r²SCAN+rVV10 single point with band energies, 12 runs (8 atoms, 144 k-points): from 7 s (bands at 295 k-points) to 85 s (bands at 2,034 k-points) on 16 vCPUs, summing to 6.8 min.", "BoltzTraP2, band interpolation and Boltzmann transport, 5 runs (8 atoms, 4 bands): from 3 s (54 irreducible k-points) to 19 s (2,034 irreducible k-points) on 4 vCPUs (Intel Xeon), summing to 33 s.", "BoltzTraP2, band interpolation and Boltzmann transport (8 atoms, 4 bands, 5,460 irreducible k-points): 1.8 min on 32 vCPUs (AMD EPYC).", "Together these used 2.8 vCPU-hours."]}}